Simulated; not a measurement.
{"formula": "RbZn4(BO3)3", "space_group": "P2/c", "property": "Bader charges", "method": {"name": "r²SCAN, with Bader's analysis of the density", "program": "our DFT code", "known_error": "In our tests on over 100 crystals, our DFT code's and VASP's mean charges of an element differed by 0.01 e in the median, and by about 0.3 e at most, in perchlorates, where our DFT code's match a calculation with all the electrons."}, "notes": ["Sites are numbered by element in the order of the structure's list, and are given only where an element's atoms differ by 0.05 e or more.", "A Bader charge is not an oxidation state: in a salt it's usually smaller, and in an alloy it also counts how the atoms share the space.", "Our own script averages the atoms' charges, and gives any maximum of the density on a bond between two like atoms of a non-metal or metalloid to those atoms.", "The remaining notes are on the crystal's structure and ground state.", "The gap in r²SCAN is typically 20 to 30% too narrow, by our tests."], "values": {"mean_charges_e": {"Rb": 0.89, "Zn": 1.35, "B": 2.41, "O": -1.51}, "charges_of_unlike_sites_e": {"O1": -1.5, "O2": -1.54, "O3": -1.5, "O4": -1.49, "O5": -1.5}, "mean_basin_volumes_Å3": {"Rb": 26.5, "Zn": 10.7, "B": 1.6, "O": 15.9}}, "structure": {"cell": {"a": 6.854, "b": 5, "c": 12.696, "beta": 92.46}, "sites": [["Rb", "2e", 0, 0.2289, 0.25], ["Zn", "4g", 0.209, 0.3348, 0.5609], ["Zn", "4g", 0.487, 0.1494, 0.1246], ["B", "2f", 0.5, 0.6538, 0.25], ["B", "4g", 0.1897, 0.1531, 0.9535], ["O", "2f", 0.5, 0.3773, 0.25], ["O", "4g", 0.0436, 0.2525, 0.8914], ["O", "4g", 0.2628, 0.1057, 0.4381], ["O", "4g", 0.2737, 0.2956, 0.0378], ["O", "4g", 0.4065, 0.2087, 0.669]], "relaxed_in": "r²SCAN", "starting_structure": "a measured one from the Crystallography Open Database"}, "ground_state": {"method": "r²SCAN", "program": "our DFT code", "energy_above_hull_meV_per_atom": 4, "magnetic_order": "none"}, "run_times": {"this_property": ["Our DFT code, r²SCAN single point with Bader charges (34 atoms, 96 k-points): 37 s on 16 vCPUs (AMD EPYC)."]}}